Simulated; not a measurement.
{"formula": "Mg2Zr", "space_group": "C2/m", "property": "Bader charges", "method": {"name": "r²SCAN, with Bader's analysis of the density", "program": "our DFT code", "known_error": "In our tests on over 100 crystals, our DFT code's and VASP's mean charges of an element differed by 0.01 e in the median, and by about 0.3 e at most, in perchlorates, where our DFT code's match a calculation with all the electrons."}, "notes": ["Sites are numbered by element in the order of the structure's list, and are given only where an element's atoms differ by 0.05 e or more.", "A Bader charge is not an oxidation state: in a salt it's usually smaller, and in an alloy it also counts how the atoms share the space.", "Our own script averages the atoms' charges, and gives any maximum of the density on a bond between two like atoms of a non-metal or metalloid to those atoms.", "Electrons between the atoms, as in an electride, count as an atom's unless the density has a maximum there."], "structure": {"cell": {"a": 10.817, "b": 3.267, "c": 8.035, "beta": 108.89}, "sites": [["Mg", "4i", 0.0149, 0, 0.2855], ["Mg", "4i", 0.316, 0, 0.3844], ["Zr", "4i", 0.3504, 0, 0.9533]], "relaxed_in": "r²SCAN", "starting_structure": "a calculated one from the Alexandria database"}, "values": {"mean_charges_e": {"Mg": 0.62, "Zr": -1.23}, "charges_of_unlike_sites_e": {"Mg1": 0.97, "Mg2": 0.26}, "mean_basin_volumes_Å3": {"Mg": 15.5, "Zr": 36.1}}, "ground_state": {"method": "r²SCAN", "program": "our DFT code", "energy_above_hull_meV_per_atom": 25, "magnetic_order": "none"}, "run_times": {"this_property": ["Our DFT code, r²SCAN single point with Bader charges (6 atoms, 675 k-points): 39 s on 4 vCPUs (AMD EPYC)."]}}